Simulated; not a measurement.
{"step": "CF3C(O)O* → CF2C(O)O* + F*", "face": "Rh(211)", "about": "Part of a network of reactions for the thermal atomic layer deposition of Rh on itself. The slab was cut from the crystal at rev-vdW-DF2's lattice (a = 3.811 Å), and is 8.4 Å thick, with its lowest 50% of atoms held. It has (111) terraces three atoms wide, between (100) steps. In rev-vdW-DF2's tests of this slab with Cl, CO and an adatom, a finer k-mesh than the energies' moved an energy of adsorption by up to 0.02 eV (1.3%), a wider cell (where the site was the same) by 0.006 eV (0.4%), and more held layers by 0.03 eV (1.7%), where the percentages are of those energies' mean size. The clean slab has no moment in rev-vdW-DF2, but r²SCAN+rVV10 has a magnetic state that is 2 meV an atom lower, which isn't used.", "method": "Plane-wave PAW DFT in our DFT code. rev-vdW-DF2 made the structures and vibrations, from starts that learned potentials proposed, and r²SCAN+rVV10, optB88-vdW and RPBE are single points on those structures. optB88-vdW is close kin to rev-vdW-DF2, so their agreement shows little, and RPBE has no dispersion, so it binds large fragments too weakly. A star marks what is adsorbed. Each fragment is alone in its cell on a clean face, where a film that grows is crowded and rough. Energies are electronic, with no zero-point energy unless they say so. The slab is Rh72, with its lowest 36 atoms held, in a cell of 1.07 nm² by 27.5 Å, with a dipole correction. Its k-mesh is 2×2 shifted for structures and 3×3 for energies, which are extrapolated from a Gaussian smearing of 0.2 eV. Each energy had a search for lower electronic states. rev-vdW-DF2's also tested for a magnet, and the other methods have spin only where it found one. Wavenumbers are with the slab held still, so by the reduced mass the stretch of a bond to one of its atoms is too low, by up to about half where that atom is much the lighter. Reactants and products are each at their lowest found, and apart, from runs that aren't among those timed here. Atoms count as bonded within 1.22 times the sum of their covalent radii plus 0.1 Å, and hollows of different stacking aren't told apart.", "search": "The learned potential PET-MAD began 18 scans and 40 guesses with the bonds half made, and refined the lowest, which it also tried at 24 other places. Another learned potential climbed from 32 copies of the lowest tops. DFT tried 4 of the lowest paths, and a lower one may exist. Moves between sites and conformers are taken to be faster than the step. One calculator jumped between all these structures, which is the likely cause of any warning on its trajectory's energy.", "known_errors": ["Against 15 barriers of small molecules on Ru, Rh, Ir and NiAl, derived from measurements (three are those of functionals that match molecular beams, one of them RPBE), the mean absolute error was 0.41 eV (46% of the mean size) in rev-vdW-DF2, 0.50 (55%) in r²SCAN+rVV10, 0.35 (39%) in optB88-vdW and 0.16 (18%) in RPBE. On average rev-vdW-DF2 put the 7 from the gas 0.56 eV (77%) too low, the 5 splittings on the surface 0.29 eV (31%) too low and the 3 recombinations 0.28 eV (22%) too high. In rev-vdW-DF2, 29 differences between them of over 0.2 eV (0.87 on average) were 58% off, and 86% had the right sign. So rev-vdW-DF2 missed our pass mark (0.2 eV and 25%, with differences under 50% off and 85% right in sign). RPBE met it. Trends between faces are barely tested. No measured case had a halogen, a precursor or a large ligand, or was on Mo or a silicide.", "A random 162 steps were searched again on PET-MAD alone, about three times as hard and from another seed. In rev-vdW-DF2 its top was over 0.1 eV lower (about 14% of a typical barrier) in 24, and that much higher in 11. Only 10 of the lower ones were converged saddles that lead to the products, and those were at most 0.5 eV lower.", "As a test of the program alone, VASP made r²SCAN+rVV10 single points on the same structures for 1099 steps of smaller fragments without spin. Its barriers differed from our DFT code's by a mean 0.004 eV (0.6% of their mean size), and by at most 0.03."], "outcome": "The top is a saddle that was converged on DFT's forces, with a negative curvature along its mode. DFT relaxations from its two sides gave the structures before and after it. Those could stop at 0.05 eV/Å, so either may be a shelf and no true minimum.", "top_above_the_reactants_eV": {"rev-vdW-DF2": 1.33, "r²SCAN+rVV10": 1.4, "optB88-vdW": 1.25, "RPBE": 1.63, "range": "0.38 eV, 27% of their mean size (0.15 eV without RPBE)"}, "reaction_energy_eV": {"rev-vdW-DF2": -0.25, "r²SCAN+rVV10": -0.48, "optB88-vdW": -0.34, "RPBE": 0.43, "range": "0.91 eV, 243% of their mean size (0.23 eV without RPBE)", "signs": "differ, but only by RPBE's"}, "rates": {"about": "By transition-state theory, at kT/h over the highest in free energy of the top and the two sides, with no tunnelling, diffusion or count of equivalent paths. Where two fragments meet, a constant is per site, and is to be multiplied by both coverages. The adsorbate's atoms vibrate harmonically on a rigid slab, with imaginary modes and those under 50 cm⁻¹ raised to that, which understates the entropy of what is loosely bound.", "°C": [200, 300, 400], "forward": {"rev-vdW-DF2_zero_point_change_to_the_top_eV": -0.09, "rev-vdW-DF2_prefactor_over_the_top_at_300_°C_per_s": "1.2e+13", "log10_rate_constant_per_s": {"rev-vdW-DF2": [-0.3, 2.1, 3.8], "r²SCAN+rVV10": [-1.0, 1.5, 3.3], "optB88-vdW": [0.6, 2.8, 4.4], "RPBE": [-3.5, -0.5, 1.6], "range": [4.1, 3.3, 2.8], "range_without_RPBE": [1.6, 1.3, 1.1]}}, "backward": {"rev-vdW-DF2_zero_point_change_to_the_top_eV": 0.0, "rev-vdW-DF2_prefactor_over_the_top_at_300_°C_per_s": "4.4e+13", "log10_rate_constant_per_s": {"rev-vdW-DF2": [-3.3, -0.3, 1.8], "r²SCAN+rVV10": [-6.4, -2.9, -0.4], "optB88-vdW": [-3.3, -0.3, 1.8], "RPBE": [0.8, 3.1, 4.7], "range": [7.2, 6.0, 5.1], "range_without_RPBE": [3.1, 2.6, 2.2]}}}, "in_rev-vdW-DF2": {"apart": {"CF3C(O)O*": "O to 1 Rh (×2)", "F*": "F to 2 Rh", "CF2C(O)O*": "O to 1 Rh (×2); C to 1 Rh"}, "along_the_path": {"before": {"eV_against_the_top_on_the_structures_mesh": -1.31, "parting_C4–F5_Å": 1.36, "bonded": "O to 1 Rh (×2)"}, "top": {"eV_against_the_top_on_the_structures_mesh": 0.0, "parting_C4–F5_Å": 2.72, "bonded": "O to 1 Rh (×2); F to 1 Rh"}, "after": {"eV_against_the_top_on_the_structures_mesh": -1.52, "parting_C4–F5_Å": 3.31, "bonded": "O to 1 Rh (×2); C to 1 Rh; F to 2 Rh"}}, "at_the_top": {"bonds_to_the_slab_Å": {"O1–Rh(s)": [2.01], "O3–Rh(s)": [2.01], "F5–Rh(s)": [2.06]}, "own_bonds_Å": {"O1–C2": 1.3, "C2–O3": 1.3, "C2–C4": 1.41, "C4–F6": 1.3, "C4–F7": 1.3}, "bader_charge_e": -1.13, "bader_charges_e": {"O1": -1.04, "C2": 1.49, "O3": -1.04, "C4": 1.31, "F5": -0.63, "F6": -0.61, "F7": -0.61}, "work_function_eV": {"clean": 5.15, "with_it": 5.24}, "d_band_centre_of_the_bonded_atoms_when_clean_eV": -1.68, "moment_of_the_cell_μB": 0.22, "largest_move_of_a_slab_atom_Å": 0.08, "wavenumbers_cm-1": "89i 40 54 68 92 98 126 175 226 350 364 386 488 606 610 638 836 1152 1333 1357 1429", "structure_Å": "O1 0.00 0.00 1.84; C2 1.21 -0.31 2.19; O3 1.86 -1.36 1.80; C4 1.88 0.58 3.06; F5 2.86 2.41 1.31; F6 3.08 0.37 3.50; F7 1.29 1.61 3.60; Rh(s) -0.71 -0.54 0.05; Rh(s) 1.44 -2.27 0.05; Rh(s) 3.17 2.00 -0.68"}}, "doubts": ["Some of these results are doubtful; see the notes after them."], "notes_on_the_results": {"doubts": ["The top has a moment, but r²SCAN+rVV10 would make the whole slab a magnet. So that method ran without spin, and its energy includes rev-vdW-DF2's change with spin, of -0.00 eV."]}, "run_times": ["a search for a fragment's poses with the learned potential PET-MAD (79 atoms): 960 s on 16 vCPUs (Intel Xeon).", "a search for a step's saddles with the learned potential PET-MAD (79 atoms): 1,425 s on 16 vCPUs (AMD EPYC).", "rev-vdW-DF2 search for a saddle and its ends in our DFT code, with the learned potential PET-MAD choosing the steps, 2 runs (79 atoms): 740 to 1,165 s each on 16 vCPUs (AMD EPYC).", "rev-vdW-DF2 relaxation of a slab in our DFT code (72 atoms): 34 s on 16 vCPUs (AMD EPYC).", "rev-vdW-DF2 single point on a slab in our DFT code, with a search for lower electronic states, 4 runs (72 to 79 atoms): 21 to 1,767 s each on 16 vCPUs (AMD EPYC, Intel Xeon).", "r²SCAN+rVV10 single point on a slab in our DFT code, with a search for lower electronic states, 2 runs (72 to 79 atoms): 139 to 199 s each on 16 vCPUs (AMD EPYC).", "optB88-vdW single point on a slab in our DFT code, with a search for lower electronic states, 2 runs (72 to 79 atoms): 38 to 1,143 s each on 16 vCPUs (AMD EPYC, Intel Xeon).", "RPBE single point on a slab in our DFT code, with a search for lower electronic states, 2 runs (72 to 79 atoms): 29 to 395 s each on 16 vCPUs (AMD EPYC).", "searches for saddles and their ends with a learned potential, and not DFT (79 atoms): 22 s on one shared H100.", "rev-vdW-DF2 force constants of an adsorbate by finite differences in our DFT code, 2 runs (79 atoms): 894 to 911 s each on 16 vCPUs (Intel Xeon)."]}